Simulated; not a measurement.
{"formula": "BaMgPdZn2", "space_group": "Imm2", "property": "Bader charges", "method": {"name": "r²SCAN, with Bader's analysis of the density", "program": "our DFT code", "known_error": "In our tests on over 100 crystals, our DFT code's and VASP's mean charges of an element differed by 0.01 e in the median, and by about 0.3 e at most, in perchlorates, where our DFT code's match a calculation with all the electrons."}, "notes": ["Sites are numbered by element in the order of the structure's list, and are given only where an element's atoms differ by 0.05 e or more.", "A Bader charge is not an oxidation state: in a salt it's usually smaller, and in an alloy it also counts how the atoms share the space.", "Our own script averages the atoms' charges, and gives any maximum of the density on a bond between two like atoms of a non-metal or metalloid to those atoms.", "Electrons between the atoms, as in an electride, count as an atom's unless the density has a maximum there."], "values": {"mean_charges_e": {"Ba": 1.19, "Mg": 1.38, "Pd": -1.43, "Zn": -0.57}, "charges_of_unlike_sites_e": {"Zn1": -0.83, "Zn2": -0.3}, "mean_basin_volumes_Å3": {"Ba": 26.8, "Mg": 8.5, "Pd": 30.1, "Zn": 24.2}}, "structure": {"cell": {"a": 4.348, "b": 4.415, "c": 11.852}, "sites": [["Ba", "2a", 0, 0, 0], ["Mg", "2b", 0, 0.5, 0.2427], ["Pd", "2a", 0, 0, 0.6111], ["Zn", "2a", 0, 0, 0.3839], ["Zn", "2b", 0, 0.5, 0.7431]], "relaxed_in": "r²SCAN", "starting_structure": "a calculated one from the Alexandria database"}, "ground_state": {"method": "r²SCAN", "program": "our DFT code", "energy_above_hull_meV_per_atom": 73, "magnetic_order": "none"}, "run_times": {"this_property": ["Our DFT code, r²SCAN single point with Bader charges (5 atoms, 864 k-points): 36 s on 4 vCPUs (AMD EPYC)."]}}